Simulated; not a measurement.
{"formula": "Ca2LaRhO6", "space_group": "P2_1/c", "property": "electric field gradients and quadrupole couplings", "method": {"name": "r²SCAN", "program": "dft", "known_error": "In our tests on 74 crystals, none a known magnet or with a U, 83 quadrupole couplings lay typically 10% from the measured ones, but small ones can be far off, and in four salts with nearly degenerate d orbitals Fe's Mössbauer splittings were mostly 1.6 to 3 times too large."}, "notes": ["The gradients are for atoms at rest. Vzz is the tensor's principal value of largest size. A coupling is the size of eQVzz/h, for the isotope's tabulated quadrupole moment Q (Stone, IAEA, INDC(NDS)-0833, 2021). A site's number counts its element's sites in the structure's order.", "The gradients are those of the magnetic state, whose order, uneven filling of the orbitals or slight distortion can give a site a gradient or an asymmetry that the structure's symmetry forbids. Where it makes a site's atoms differ, the largest is given. An NQR line leaves out the hyperfine field of that order, which would split it.", "The remaining notes are on the crystal's structure and ground state.", "Without a U, r²SCAN can turn an insulating oxide or halide with moments into a metal.", "r²SCAN can give a metal moments that are too large, or that the real one lacks, and can choose the wrong order."], "caution": "Some of these results are doubtful; see the notes after them.", "structure": {"cell": {"a": 5.585, "b": 5.952, "c": 9.919, "beta": 124.6}, "sites": [["Ca", "4e", 0.2464, 0.0536, 0.7343], ["La", "2a", 0, 0, 0], ["Rh", "2d", 0.5, 0, 0.5], ["O", "4e", 0.1555, 0.0721, 0.2752], ["O", "4e", 0.2534, 0.6714, 0.0465], ["O", "4e", 0.4226, 0.2309, 0.0796]], "relaxed_in": "r²SCAN", "starting_structure": "a calculated one from the Alexandria database"}, "values": {"sites": {"Ca": {"Vzz_1e21_V_per_m2": -3.3, "asymmetry": 0.84, "isotope": "43Ca", "quadrupole_coupling_size_MHz": 3.26, "highest_NQR_line_MHz": 0.646}, "La": {"Vzz_1e21_V_per_m2": -14.9, "asymmetry": 0.59, "Vzz_axis": "at 37° to its shortest bond (to O)", "isotope": "139La", "quadrupole_coupling_size_MHz": 74.1, "highest_NQR_line_MHz": 15.3}, "Rh": {"Vzz_1e21_V_per_m2": 14.6, "asymmetry": 0.13}, "O1": {"Vzz_1e21_V_per_m2": 8.78, "asymmetry": 0.15, "isotope": "17O", "quadrupole_coupling_size_MHz": 5.43, "highest_NQR_line_MHz": 1.62}, "O2": {"Vzz_1e21_V_per_m2": 7.44, "asymmetry": 0.16, "isotope": "17O", "quadrupole_coupling_size_MHz": 4.61, "highest_NQR_line_MHz": 1.37}, "O3": {"Vzz_1e21_V_per_m2": 6.68, "asymmetry": 0.28, "isotope": "17O", "quadrupole_coupling_size_MHz": 4.13, "highest_NQR_line_MHz": 1.22}}}, "ground_state": {"method": "r²SCAN", "program": "dft", "energy_above_hull_meV_per_atom": 109, "magnetic_order": "ferromagnetic"}, "notes_on_the_results": {"notes": ["At Ca, Rh, O1, O2 and O3, a coarser mesh of k-points may change the gradient by up to a quarter, or by 0.04 × 10²¹ V/m² where it is small.", "Where the asymmetry is near 1, Vzz's sign and axis say little.", "The remaining notes are on the crystal's structure and ground state.", "The gap depends on the magnetic order: on the k-points of the final runs in r²SCAN, an order with opposed spins at +5.9 meV per Rh has a gap of about 0.3 eV, where the given order has none.", "The ground state leaves out spin–orbit coupling, which is strong on Rh, and can change or remove the moments, and with them the order and any gap."]}, "run_times": {"this_property": ["r²SCAN single point with electric field gradients, 2 runs (20 atoms, spin-polarised): 67 s (336 k-points) and 1.9 min (672 k-points) on 16 vCPUs (AMD EPYC)."]}}